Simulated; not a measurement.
{"formula": "Zr4RhZn3", "space_group": "P4/mmm", "property": "electric field gradients and quadrupole couplings", "method": {"name": "r²SCAN", "program": "dft", "known_error": "In our tests on 74 crystals, 83 quadrupole couplings of various elements lay typically 10% from the measured ones, and within 25% four times in five, though small ones can be far off."}, "notes": ["The gradients are for atoms at rest. Vzz is the tensor's principal value of largest size. A coupling is the size of eQVzz/h, for the isotope's tabulated quadrupole moment Q (Stone, IAEA, INDC(NDS)-0833, 2021). A site's number counts its element's sites in the structure's order."], "caution": "Some of these results are doubtful; see the notes after them.", "structure": {"cell": {"a": 3.336, "c": 13.059}, "sites": [["Zr", "2g", 0, 0, 0.121], ["Zr", "2g", 0, 0, 0.3738], ["Rh", "1c", 0.5, 0.5, 0], ["Zn", "1d", 0.5, 0.5, 0.5], ["Zn", "2h", 0.5, 0.5, 0.2477]], "relaxed_in": "r²SCAN", "starting_structure": "a calculated one from the Alexandria database"}, "values": {"sites": {"Zr1": {"Vzz_1e21_V_per_m2": 0.35, "asymmetry": 0.0, "isotope": "91Zr", "quadrupole_coupling_size_MHz": 1.49, "highest_NQR_line_MHz": 0.446}, "Zr2": {"Vzz_1e21_V_per_m2": -0.86, "asymmetry": 0.0, "isotope": "91Zr", "quadrupole_coupling_size_MHz": 3.68, "highest_NQR_line_MHz": 1.1}, "Rh": {"Vzz_1e21_V_per_m2": -6.34, "asymmetry": 0.0}, "Zn1": {"Vzz_1e21_V_per_m2": 0.4, "asymmetry": 0.0, "Vzz_axis": "along c", "isotope": "67Zn", "quadrupole_coupling_size_MHz": 1.18, "highest_NQR_line_MHz": 0.354}, "Zn2": {"Vzz_1e21_V_per_m2": 0.78, "asymmetry": 0.0, "Vzz_axis": "along c", "isotope": "67Zn", "quadrupole_coupling_size_MHz": 2.3, "highest_NQR_line_MHz": 0.689}}}, "ground_state": {"method": "r²SCAN", "program": "dft", "energy_above_hull_meV_per_atom": 24, "magnetic_order": "none"}, "notes_on_the_results": {"notes": ["At Zr1, Zr2 and Rh, a coarser mesh of k-points may change the gradient by up to a quarter, or by 0.04 × 10²¹ V/m² where it is small."]}, "run_times": {"this_property": ["r²SCAN single point with electric field gradients (8 atoms, 2,704 k-points): 19 s on 16 vCPUs (AMD EPYC).", "r²SCAN single point with electric field gradients (8 atoms, 1,350 k-points): 26 s on 4 vCPUs (AMD EPYC).", "Together these used 6.8 vCPU-minutes."]}}